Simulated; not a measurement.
{"formula": "Y2AgAu3Zn4", "space_group": "P-4m2", "property": "orbital make-up of the electronic states", "method": {"name": "r²SCAN, with Löwdin's projections of the states", "program": "our DFT code", "known_error": "In our tests on 61 crystals, our DFT code and VASP agreed within 0.05 eV on a centre and 1 point on a share nine times in ten, but another choice of orbitals often changes a share by 10 to 60% of itself, and typically moves a centre by 0.1 eV, or by 0.3 for an early metal's d and 0.7 for a metal's p."}, "notes": ["Our DFT code projects the states on free atoms' orbitals, made orthogonal by Löwdin's method, and our own script averages over energy, so counts and shares are approximate.", "A shell's centre is the mean energy of the middle 80% of its filled states, over all its element's atoms, and its marks are the means around their 10% and 90% points. Its count includes its share of the bonds, so a formally empty shell has one too.", "In our tests against measurement (in arXiv:1505.05245 and arXiv:2007.11150), r²SCAN put the d states of Zn and Cd 1.6 to 3.2 eV too high.", "Energies are from the Fermi level, and states are counted down to −12 eV, or −17 for Y 4d and Zn 3d. A shell may have gaps between its marks, so its centre is a mean and needn't be a level. Weight in a distant band can pull a mark far out, and the centre too.", "Densities of states are of both spins, and are converged to about 5%, except beside narrow peaks and in dips. Those at the Fermi level are averaged over about 0.1 eV, so beside a steep edge they take in its tail.", "The d shell of Y is wide enough to take in part of the neighbours' states, so its weight in the filled states and at the Fermi level can be too high.", "These states are calculated without spin–orbit coupling, which would split Au 5d."], "caution": "Some of these results are doubtful; see the notes after them.", "values": {"filled_shells": {"Y 4d": {"electrons_per_atom": 2.3, "centre_eV": -2.42, "lower_mark_eV": -6.4, "upper_mark_eV": -0.2}, "Ag 4d": {"electrons_per_atom": 9.8, "centre_eV": -5.11, "lower_mark_eV": -6.7, "upper_mark_eV": -3.9}, "Au 5d": {"electrons_per_atom": 9.7, "centre_eV": -5.12, "lower_mark_eV": -6.8, "upper_mark_eV": -4.0}, "Zn 3d": {"electrons_per_atom": 10.0, "centre_eV": -7.57, "lower_mark_eV": -7.9, "upper_mark_eV": -6.5}}, "states_at_the_fermi_level_per_eV_per_atom": 0.46, "mean_states_per_eV_per_atom_in_ranges_from_the_fermi_level": {"−1.5 to 0 eV": 0.41, "−0.3 to 0 eV": 0.45, "0 to 0.3 eV": 0.48, "0 to 1.5 eV": 0.49}, "shares_at_the_fermi_level_percent": {"Y 4d": 45, "Au 5d": 5, "Ag 4d": 1, "Zn 3d": 1, "the rest": 48}, "states_at_the_fermi_level_per_eV_per_atom_of_its_element": {"Y 4d": 1.03, "Ag 4d": 0.057, "Au 5d": 0.077, "Zn 3d": 0.008}}, "structure": {"cell": {"a": 4.075, "c": 11.581}, "sites": [["Y", "2g", 0, 0.5, 0.2553], ["Ag", "1a", 0, 0, 0], ["Au", "1b", 0.5, 0.5, 0], ["Au", "2g", 0, 0.5, 0.6442], ["Zn", "1c", 0.5, 0.5, 0.5], ["Zn", "1d", 0, 0, 0.5], ["Zn", "2g", 0, 0.5, 0.8612]], "relaxed_in": "r²SCAN", "starting_structure": "a calculated one from the Alexandria database"}, "ground_state": {"method": "r²SCAN", "program": "our DFT code", "energy_above_hull_meV_per_atom": 45, "magnetic_order": "none"}, "notes_on_the_results": {"notes": ["Within 1.5 eV of the Fermi level the density of states, per eV and atom and averaged over about 0.1 eV, is highest (0.59) at +0.50 eV. It stays above half of that from −1.58 to +1.48 eV, which reaches beyond those 1.5 eV. Within 1.5 eV of the Fermi level it is lowest (0.26) at the upper end of that range.", "The rest of the states lies in shells that aren't named, such as most elements' outer s, or in no orbital, as between the atoms. At the Fermi level it is so large that the named shells are a poor description. Most metals' empty p shells aren't projected on, so their neighbours' counts and shares take in part of that weight."]}, "run_times": {"this_property": ["Our DFT code, r²SCAN single point with density of states (10 atoms, 243 k-points, 1,536-point k-mesh for the density of states): 37 s on 16 vCPUs (AMD EPYC)."]}}